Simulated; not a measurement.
{"formula": "Y2Pd2Pt4B", "space_group": "I4/mmm", "property": "plasma frequency and Fermi velocity", "method": {"name": "r²SCAN", "program": "The DFT code and BoltzTraP2 26.3.1", "known_error": "In our tests on 28 metals, its plasma frequencies missed the measured ones by 13% in the median and were mostly too high, most of all in the magnets Fe and FeSn, at 1.7 and 2.6 times the measured."}, "notes": ["BoltzTraP2 interpolated the bands from 330 irreducible k-points. The sums over the Fermi surface are at 300 K, without spin–orbit coupling. The plasma frequency is Drude's, unscreened. All electrons are taken to have one mean free path λ, which isn't calculated. Correlations that make electrons heavier are left out."], "structure": {"cell": {"a": 5.849, "c": 8.558}, "sites": [["Y", "4d", 0, 0.5, 0.25], ["Pd", "4e", 0, 0, 0.2599], ["Pt", "8h", 0.2553, 0.2553, 0], ["B", "2a", 0, 0, 0]], "relaxed_in": "r²SCAN", "starting_structure": "a calculated one from the Alexandria database"}, "values": {"plasma_frequency_eV": 3.4, "rms_fermi_velocity_1e5_m_per_s": 4.03, "resistivity_times_mean_free_path_1e-16_ohm_m2": 19.8, "lowest_plasma_frequency_eV": 3.21, "highest_plasma_frequency_eV": 3.73, "resistivity_times_mean_free_path_along_best_axis_1e-16_ohm_m2": 18.2, "resistivity_times_mean_free_path_along_worst_axis_1e-16_ohm_m2": 20.7}, "ground_state": {"method": "r²SCAN", "program": "dft", "energy_above_hull_meV_per_atom": 0, "magnetic_order": "none"}, "notes_on_the_results": {"notes": ["The plasma frequency is 3.21 eV in the ab plane and 3.73 along c, with a root mean square of 3.40. On their own k-mesh, these sums have 0.44 states per eV and atom at the Fermi level.", "The resistivity times λ is 20.7 × 10⁻¹⁶ Ω m² in the ab plane and 18.2 along c, with a harmonic mean of 19.8."]}, "run_times": {"this_property": ["r²SCAN single point with band energies, 2 runs (9 atoms, 7×7×7 k-mesh): 17 s (bands at 59 k-points) and 21 s (bands at 126 k-points) on 4 vCPUs (AMD EPYC).", "r²SCAN single point with band energies, 3 runs (9 atoms, 7×7×7 k-mesh): from 11 s (bands at 330 k-points) to 14 s (bands at 320 k-points) on 16 vCPUs (AMD EPYC), summing to 38 s.", "BoltzTraP2, band interpolation and Boltzmann transport, 3 runs (9 atoms, 6 bands): from 6 s (330 irreducible k-points) to 8 s (59 irreducible k-points) on 4 vCPUs (AMD EPYC), summing to 21 s.", "Together these used 14 vCPU-minutes."]}}